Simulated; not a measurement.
{"formula": "Y3Co2Ge4", "space_group": "C2/m", "property": "surface energy and work function", "of": {"face": "(0 0 1)", "terminations": ["Ge, with Y at 0.61 Å beneath it as cut", "Y, with Co at 0.44 Å beneath it as cut"]}, "method": {"name": "r²SCAN on a slab", "program": "dft", "known_error": "In our r²SCAN tests on four faces of Fe and Ni, work functions were 0.25 to 1.0 eV too low, and Fe's mean surface energy matched measurement; other magnets' are untested."}, "notes": ["The slab was started in the crystal's magnetic order, and no other was tried at the face.", "The surface stress is rough: in our test on one face of a metal, it went from 0.8 to 1.9 N/m with the mesh and the thickness.", "The moments are sizes, for each element's outermost atoms, however deep those lie. Each is within a sphere whose radius is about 0.4 of its atom's shortest bond, so a change in that bond at the face changes the value by that alone.", "The cut breaks 18.1 Y–Ge (2.97 to 3.07 Å) and 4.5 Co–Ge (2.39 Å) bonds per nm², for the two new faces together.", "The slab's two sides differ, so its energy and stress are their means, and any pair of numbers is in the order of the terminations.", "The slab is bare and stoichiometric. A learned potential (PET-OMat) chose its cut and starting positions, from which r²SCAN relaxed it, with its middle held. A reconstruction may have been missed, and no other thickness was tried.", "The remaining notes are on the crystal's structure and ground state.", "r²SCAN puts the magnetic metals Cr, Fe and Co too low in energy beside many of their compounds, so one that has been made can seem unstable, most of all where that element is among its competing phases.", "r²SCAN can give a metal moments that are too large, or that the real one lacks, and can choose the wrong order."], "values": {"mean_surface_energy_J_per_m2": 1.19, "work_function_eV": [4.2, 2.85], "mean_tensile_surface_stress_averaged_over_directions_N_per_m": 1.8, "outer_atoms_move_out_from_slab_middle_A": [{"Ge": 0.09}, {"Y": -0.03}], "moment_within_spheres_of_topmost_atoms_μB": [{"Co": 1.23}, {"Co": 1.2}], "their_moment_within_spheres_in_the_crystal_μB": [{"Co": 1.21}, {"Co": 1.21}]}, "structure": {"cell": {"a": 10.63, "b": 4.159, "c": 8.05, "beta": 107.89}, "sites": [["Y", "2a", 0, 0, 0], ["Y", "4i", 0.3753, 0, 0.3081], ["Co", "4i", 0.3111, 0, 0.6339], ["Ge", "4i", 0.098, 0, 0.4007], ["Ge", "4i", 0.29, 0, 0.9206]], "relaxed_in": "r²SCAN", "starting_structure": "a calculated one from the Materials Project", "slab": {"atoms": 36, "thickness_A": 15.3, "surface_cell": {"a": 5.71, "b": 8.2, "gamma": 109.1}}}, "ground_state": {"method": "r²SCAN", "program": "dft", "energy_above_hull_meV_per_atom": 19, "magnetic_order": "antiferromagnetic"}, "notes_on_the_results": {"notes": ["Another cut of this face gives 1.23 J/m², as the mean of its two sides."]}, "run_times": {"this_property": ["The learned potential PET-OMat, first guess at the structure, which DFT may not use (18 atoms): 10 s on 4 vCPUs (AMD EPYC).", "The learned potential PET-OMat, screening and relaxations of candidate slabs, 3 runs (at most 96 atoms): from 36 s (1 face) to 5.9 min (17 faces) on 16 vCPUs (AMD EPYC), summing to 7.2 min.", "r²SCAN relaxation in a fixed cell, 4 runs (spin-polarised, cell with vacuum): from 2.1 min (36 atoms, 35 k-points, 5 steps) to 12 min (54 atoms, 25 k-points, 6 steps) on 16 vCPUs (AMD EPYC), summing to 27 min.", "r²SCAN relaxation in a fixed cell (72 atoms, 21 k-points, spin-polarised, cell with vacuum, 6 steps): 11 min on 32 vCPUs (AMD EPYC).", "r²SCAN single point, 8 runs (spin-polarised): from 1.8 min (18 atoms, 637 k-points) to 11 min (54 atoms, 49 k-points, cell with vacuum) on 16 vCPUs (AMD EPYC), summing to 48 min.", "r²SCAN single point (72 atoms, 40 k-points, spin-polarised, cell with vacuum): 7.8 min on 32 vCPUs (AMD EPYC).", "Together these used 32 vCPU-hours.", "These runs were for 5 cuts of its faces together."]}}